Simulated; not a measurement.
{"material": "amorphous Hf₀.₇Y₀.₃O₁.₈₅ on GaN", "family": "amorphous insulators on GaN and silicon carbide", "design": {"channel": "GaN", "host": "Hf", "guest": "Y", "share": 0.3, "nitrogen": 0}, "what": "one periodic stack of amorphous Hf₀.₇Y₀.₃O₁.₈₅ and GaN(0001), with two interfaces", "formula": "Ga120Hf28Y12H18N120O83", "method": "Quenched from the melt with the learned potential PET-MAD, and partly relaxed in r²SCAN with the channel's inner planes held. The barriers use this stack's line-up, HSE06 edges for the channel, and dielectric-dependent PBE0 edges for the vibrating glass. The channel is two mirrored halves, whose backs are capped with hydrogen and face each other across a gap.", "check_against_measurements": {"summary": "Barriers for holes were compared with 18 photoemission values from three groups, mostly of simple oxides on GaN. A change of insulator within one group's values was 0.63 eV off, against 1.03 eV for predicting no change, but among the metal oxides alone it was hardly better than predicting no change. Barriers for electrons failed the same check (1.6 eV off, no better than no change), and oxynitrides, the interface's own dipole and the other properties are unchecked.", "properties": {"barrier for holes": {"bar": "missed, with an error in a change of 0.63 eV, where 0.5 was allowed and predicting no change gives 1.03", "least_change_taken_as_resolved": "0.65 eV"}}, "failed": {"barrier for electrons": "an error in a change of 1.63 eV, against a bar of 0.50 and 1.60 for predicting no change"}}, "known_limit": "Against 12 measured cases on GaN and SiC, ten of this method's conduction edges were within about 0.8 eV, as often high as low. MgO's was about 3 eV too low, and that of an oxide of Al and Ti 1.5 eV too high. So a change in the barrier for electrons between insulators was no better than predicting none.", "caveats": ["By our own rule, a cell is partly crystallised if its cations' strongest Bragg peak is over half a perfect crystal's. Glassy ones have 0.15 to 0.4 of it, and some lie between.", "The hybrid's gaps of these glasses can miss those of real films by about 2 eV either way. Silica's is 9.9 eV against a measured 8.9 (Afanas'ev and Stesmans, 2000), and MgO's barriers on GaN are 2.3 eV for holes and 0.1 for electrons, against a measured 1.2 and 2.8 (Supardan and colleagues, 2019)."], "against_photoemission": "This very pair wasn't compared. In the check's HfO₂ on GaN, the barrier for holes is 0.31 eV above the median of 2 series of measurements (whose values span 1.3 eV). This design may miss by another amount.", "quench_ps": 13.8, "partly_crystallised": false, "strongest_bragg_peak_of_the_cations": 0.203, "barriers_ev": {"electrons": 1.624, "holes": 1.407}, "r2scan_gap_at_one_k_point_ev": 2.387, "largest_force_left_ev_angstrom": 0.335, "structure_from_learned_potential": {"lattice_angstrom": [[9.567, 5.524, 0.0], [-9.567, 5.524, 0.0], [0.0, 0.0, 47.455]], "sites_fractional": [["Ga", 0.0024, 0.5096, 0.5942], ["Ga", 0.1795, 0.8425, 0.5905], ["Ga", 0.0017, 0.9942, 0.5935], ["Ga", 0.1661, 0.339, 0.5933], ["Ga", 0.3353, 0.6711, 0.5917], ["Ga", 0.335, 0.1703, 0.5841], ["Ga", 0.5004, 0.5066, 0.5909], ["Ga", 0.6711, 0.8411, 0.591], ["Ga", 0.5034, 0.004, 0.5898], ["Ga", 0.6698, 0.3341, 0.5901], ["Ga", 0.8262, 0.6615, 0.5908], ["Ga", 0.8329, 0.1711, 0.5918], ["N", 0.1709, 0.6719, 0.5779], ["N", 0.3389, 0.0069, 0.5756], ["N", 0.1657, 0.1687, 0.5789], ["N", 0.332, 0.5013, 0.578], ["N", 0.5011, 0.8363, 0.5773], ["N", 0.5021, 0.3392, 0.5778], ["N", 0.6666, 0.671, 0.577], ["N", 0.8409, 0.0065, 0.5785], ["N", 0.6692, 0.1686, 0.5765], ["N", 0.8348, 0.5003, 0.5773], ["N", 0.0021, 0.8298, 0.5787], ["N", 0.9999, 0.3397, 0.579], ["Ga", 0.1669, 0.6664, 0.5369], ["Ga", 0.3338, 0.9992, 0.5349], ["Ga", 0.1641, 0.1669, 0.5365], ["Ga", 0.3327, 0.5001, 0.5369], ["Ga", 0.4999, 0.833, 0.5365], ["Ga", 0.5021, 0.3359, 0.5358], ["Ga", 0.6671, 0.6677, 0.5363], ["Ga", 0.8344, 0.0011, 0.5372], ["Ga", 0.6675, 0.1668, 0.5361], ["Ga", 0.8349, 0.5005, 0.5366], ["Ga", 0.0001, 0.8327, 0.5372], ["Ga", 0.9996, 0.3348, 0.5376], ["N", 0.0, 0.5, 0.523], ["N", 0.1667, 0.8333, 0.523], ["N", 0.0, 0.0, 0.523], ["N", 0.1667, 0.3333, 0.523], ["N", 0.3333, 0.6667, 0.523], ["N", 0.3333, 0.1667, 0.523], ["N", 0.5, 0.5, 0.523], ["N", 0.6667, 0.8333, 0.523], ["N", 0.5, 0.0, 0.523], ["N", 0.6667, 0.3333, 0.523], ["N", 0.8333, 0.6667, 0.523], ["N", 0.8333, 0.1667, 0.523], ["Ga", 0.0, 0.5, 0.4818], ["Ga", 0.1667, 0.8333, 0.4818], ["Ga", 0.0, 0.0, 0.4818], ["Ga", 0.1667, 0.3333, 0.4818], ["Ga", 0.3333, 0.6667, 0.4818], ["Ga", 0.3333, 0.1667, 0.4818], ["Ga", 0.5, 0.5, 0.4818], ["Ga", 0.6667, 0.8333, 0.4818], ["Ga", 0.5, 0.0, 0.4818], ["Ga", 0.6667, 0.3333, 0.4818], ["Ga", 0.8333, 0.6667, 0.4818], ["Ga", 0.8333, 0.1667, 0.4818], ["N", 0.1667, 0.6667, 0.4683], ["N", 0.3333, 1.0, 0.4683], ["N", 0.1667, 0.1667, 0.4683], ["N", 0.3333, 0.5, 0.4683], ["N", 0.5, 0.8333, 0.4683], ["N", 0.5, 0.3333, 0.4683], ["N", 0.6667, 0.6667, 0.4683], ["N", 0.8333, 1.0, 0.4683], ["N", 0.6667, 0.1667, 0.4683], ["N", 0.8333, 0.5, 0.4683], ["N", 0.0, 0.8333, 0.4683], ["N", 1.0, 0.3333, 0.4683], ["Ga", 0.1667, 0.6667, 0.4271], ["Ga", 0.3333, 1.0, 0.4271], ["Ga", 0.1667, 0.1667, 0.4271], ["Ga", 0.3333, 0.5, 0.4271], ["Ga", 0.5, 0.8333, 0.4271], ["Ga", 0.5, 0.3333, 0.4271], ["Ga", 0.6667, 0.6667, 0.4271], ["Ga", 0.8333, 1.0, 0.4271], ["Ga", 0.6667, 0.1667, 0.4271], ["Ga", 0.8333, 0.5, 0.4271], ["Ga", 0.0, 0.8333, 0.4271], ["Ga", 1.0, 0.3333, 0.4271], ["N", 0.0, 0.5, 0.4136], ["N", 0.1667, 0.8333, 0.4136], ["N", 0.0, 0.0, 0.4136], ["N", 0.1667, 0.3333, 0.4136], ["N", 0.3333, 0.6667, 0.4136], ["N", 0.3333, 0.1667, 0.4136], ["N", 0.5, 0.5, 0.4136], ["N", 0.6667, 0.8333, 0.4136], ["N", 0.5, 0.0, 0.4136], ["N", 0.6667, 0.3333, 0.4136], ["N", 0.8333, 0.6667, 0.4136], ["N", 0.8333, 0.1667, 0.4136], ["Ga", 0.0, 0.5, 0.3723], ["Ga", 0.1667, 0.8333, 0.3723], ["Ga", 0.0, 0.0, 0.3723], ["Ga", 0.1667, 0.3333, 0.3723], ["Ga", 0.3333, 0.6667, 0.3723], ["Ga", 0.3333, 0.1667, 0.3723], ["Ga", 0.5, 0.5, 0.3723], ["Ga", 0.6667, 0.8333, 0.3723], ["Ga", 0.5, 0.0, 0.3723], ["Ga", 0.6667, 0.3333, 0.3723], ["Ga", 0.8333, 0.6667, 0.3723], ["Ga", 0.8333, 0.1667, 0.3723], ["N", 0.1667, 0.6667, 0.3588], ["N", 0.3333, 1.0, 0.3588], ["N", 0.1667, 0.1667, 0.3588], ["N", 0.3333, 0.5, 0.3588], ["N", 0.5, 0.8333, 0.3588], ["N", 0.5, 0.3333, 0.3588], ["N", 0.6667, 0.6667, 0.3588], ["N", 0.8333, 1.0, 0.3588], ["N", 0.6667, 0.1667, 0.3588], ["N", 0.8333, 0.5, 0.3588], ["N", 0.0, 0.8333, 0.3588], ["N", 1.0, 0.3333, 0.3588], ["H", 0.3333, 1.0, 0.3373], ["H", 0.1667, 0.1667, 0.3373], ["H", 0.3333, 0.5, 0.3373], ["H", 0.5, 0.8333, 0.3373], ["H", 0.6667, 0.6667, 0.3373], ["H", 0.6667, 0.1667, 0.3373], ["H", 0.8333, 0.5, 0.3373], ["H", 0.0, 0.8333, 0.3373], ["H", 1.0, 0.3333, 0.3373], ["Ga", 0.9957, 0.4964, 0.9998], ["Ga", 0.1612, 0.8281, 0.0012], ["Ga", 0.999, 0.9972, 0.9993], ["Ga", 0.1668, 0.3367, 0.0], ["Ga", 0.3355, 0.6668, 0.9995], ["Ga", 0.3312, 0.1666, 0.0012], ["Ga", 0.4987, 0.5001, 0.0024], ["Ga", 0.6633, 0.8294, 0.0001], ["Ga", 0.5006, 0.0002, 0.0027], ["Ga", 0.6672, 0.3353, 0.0003], ["Ga", 0.829, 0.6637, 0.999], ["Ga", 0.8305, 0.1616, 0.998], ["N", 0.1662, 0.6622, 0.013], ["N", 0.331, 0.9988, 0.0137], ["N", 0.1648, 0.1675, 0.0131], ["N", 0.3323, 0.5007, 0.0142], ["N", 0.498, 0.8317, 0.0142], ["N", 0.4994, 0.3325, 0.014], ["N", 0.6645, 0.6661, 0.0142], ["N", 0.8306, 0.9971, 0.0126], ["N", 0.669, 0.1688, 0.0133], ["N", 0.8324, 0.4995, 0.0137], ["N", 0.9965, 0.8314, 0.014], ["N", 0.9948, 0.3279, 0.013], ["Ga", 0.1668, 0.6657, 0.0544], ["Ga", 0.3327, 0.9997, 0.0549], ["Ga", 0.166, 0.1667, 0.0544], ["Ga", 0.3329, 0.5002, 0.055], ["Ga", 0.4997, 0.8322, 0.055], ["Ga", 0.5003, 0.3332, 0.055], ["Ga", 0.6673, 0.6672, 0.0549], ["Ga", 0.8332, 1.0, 0.0541], ["Ga", 0.6683, 0.1678, 0.0546], ["Ga", 0.8336, 0.5005, 0.0545], ["Ga", 0.9991, 0.8331, 0.0546], ["Ga", 0.9989, 0.3323, 0.0542], ["N", 0.0, 0.5, 0.0682], ["N", 0.1667, 0.8333, 0.0682], ["N", 0.0, 0.0, 0.0682], ["N", 0.1667, 0.3333, 0.0682], ["N", 0.3333, 0.6667, 0.0682], ["N", 0.3333, 0.1667, 0.0682], ["N", 0.5, 0.5, 0.0682], ["N", 0.6667, 0.8333, 0.0682], ["N", 0.5, 0.0, 0.0682], ["N", 0.6667, 0.3333, 0.0682], ["N", 0.8333, 0.6667, 0.0682], ["N", 0.8333, 0.1667, 0.0682], ["Ga", 0.0, 0.5, 0.1095], ["Ga", 0.1667, 0.8333, 0.1095], ["Ga", 0.0, 0.0, 0.1095], ["Ga", 0.1667, 0.3333, 0.1095], ["Ga", 0.3333, 0.6667, 0.1095], ["Ga", 0.3333, 0.1667, 0.1095], ["Ga", 0.5, 0.5, 0.1095], ["Ga", 0.6667, 0.8333, 0.1095], ["Ga", 0.5, 0.0, 0.1095], ["Ga", 0.6667, 0.3333, 0.1095], ["Ga", 0.8333, 0.6667, 0.1095], ["Ga", 0.8333, 0.1667, 0.1095], ["N", 0.1667, 0.6667, 0.1229], ["N", 0.3333, 1.0, 0.1229], ["N", 0.1667, 0.1667, 0.1229], ["N", 0.3333, 0.5, 0.1229], ["N", 0.5, 0.8333, 0.1229], ["N", 0.5, 0.3333, 0.1229], ["N", 0.6667, 0.6667, 0.1229], ["N", 0.8333, 1.0, 0.1229], ["N", 0.6667, 0.1667, 0.1229], ["N", 0.8333, 0.5, 0.1229], ["N", 0.0, 0.8333, 0.1229], ["N", 1.0, 0.3333, 0.1229], ["Ga", 0.1667, 0.6667, 0.1642], ["Ga", 0.3333, 1.0, 0.1642], ["Ga", 0.1667, 0.1667, 0.1642], ["Ga", 0.3333, 0.5, 0.1642], ["Ga", 0.5, 0.8333, 0.1642], ["Ga", 0.5, 0.3333, 0.1642], ["Ga", 0.6667, 0.6667, 0.1642], ["Ga", 0.8333, 1.0, 0.1642], ["Ga", 0.6667, 0.1667, 0.1642], ["Ga", 0.8333, 0.5, 0.1642], ["Ga", 0.0, 0.8333, 0.1642], ["Ga", 1.0, 0.3333, 0.1642], ["N", 0.0, 0.5, 0.1777], ["N", 0.1667, 0.8333, 0.1777], ["N", 0.0, 0.0, 0.1777], ["N", 0.1667, 0.3333, 0.1777], ["N", 0.3333, 0.6667, 0.1777], ["N", 0.3333, 0.1667, 0.1777], ["N", 0.5, 0.5, 0.1777], ["N", 0.6667, 0.8333, 0.1777], ["N", 0.5, 0.0, 0.1777], ["N", 0.6667, 0.3333, 0.1777], ["N", 0.8333, 0.6667, 0.1777], ["N", 0.8333, 0.1667, 0.1777], ["Ga", 0.0, 0.5, 0.2189], ["Ga", 0.1667, 0.8333, 0.2189], ["Ga", 0.0, 0.0, 0.2189], ["Ga", 0.1667, 0.3333, 0.2189], ["Ga", 0.3333, 0.6667, 0.2189], ["Ga", 0.3333, 0.1667, 0.2189], ["Ga", 0.5, 0.5, 0.2189], ["Ga", 0.6667, 0.8333, 0.2189], ["Ga", 0.5, 0.0, 0.2189], ["Ga", 0.6667, 0.3333, 0.2189], ["Ga", 0.8333, 0.6667, 0.2189], ["Ga", 0.8333, 0.1667, 0.2189], ["N", 0.1667, 0.6667, 0.2324], ["N", 0.3333, 1.0, 0.2324], ["N", 0.1667, 0.1667, 0.2324], ["N", 0.3333, 0.5, 0.2324], ["N", 0.5, 0.8333, 0.2324], ["N", 0.5, 0.3333, 0.2324], ["N", 0.6667, 0.6667, 0.2324], ["N", 0.8333, 1.0, 0.2324], ["N", 0.6667, 0.1667, 0.2324], ["N", 0.8333, 0.5, 0.2324], ["N", 0.0, 0.8333, 0.2324], ["N", 1.0, 0.3333, 0.2324], ["H", 0.3333, 1.0, 0.2539], ["H", 0.1667, 0.1667, 0.2539], ["H", 0.3333, 0.5, 0.2539], ["H", 0.5, 0.8333, 0.2539], ["H", 0.6667, 0.6667, 0.2539], ["H", 0.6667, 0.1667, 0.2539], ["H", 0.8333, 0.5, 0.2539], ["H", 0.0, 0.8333, 0.2539], ["H", 1.0, 0.3333, 0.2539], ["Hf", 0.5009, 0.3352, 0.9403], ["Hf", 0.0263, 0.0024, 0.7683], ["O", 0.7387, 0.3521, 0.6839], ["O", 0.4605, 0.3841, 0.6906], ["O", 0.2529, 0.2448, 0.9064], ["O", 0.2025, 0.1527, 0.793], ["O", 0.8495, 0.2639, 0.8094], ["O", 0.1072, 0.6318, 0.7987], ["O", 0.1575, 0.8269, 0.9629], ["O", 0.9297, 0.6273, 0.8508], ["Hf", 0.0274, 0.5468, 0.876], ["Hf", 0.5014, 0.6406, 0.9359], ["O", 0.0386, 0.9163, 0.8487], ["O", 0.991, 0.4809, 0.9611], ["O", 0.6619, 0.8464, 0.6291], ["O", 0.1819, 0.4069, 0.8017], ["O", 0.6214, 0.8192, 0.9091], ["O", 0.3482, 0.6558, 0.9594], ["O", 0.6584, 0.3214, 0.6283], ["Y", 0.0109, 0.7573, 0.6467], ["O", 0.4595, 0.1614, 0.6674], ["Hf", 0.2519, 0.3511, 0.767], ["O", 0.9771, 0.5771, 0.7292], ["O", 0.094, 0.1851, 0.7474], ["O", 0.6778, 0.7282, 0.799], ["O", 0.7311, 0.4181, 0.7736], ["Y", 0.6461, 0.4708, 0.6568], ["O", 0.3763, 0.5974, 0.684], ["O", 0.8274, 0.2773, 0.744], ["Y", 0.8197, 0.3252, 0.9311], ["Hf", 0.6316, 0.9771, 0.9365], ["O", 0.5072, 0.5225, 0.6301], ["O", 0.026, 0.5571, 0.6318], ["O", 0.573, 0.2502, 0.7337], ["O", 0.8135, 0.139, 0.9572], ["O", 0.8178, 0.6642, 0.9615], ["Hf", 0.359, 0.412, 0.881], ["O", 0.3298, 0.5382, 0.9096], ["O", 0.0231, 0.3089, 0.684], ["Y", 0.9807, 0.8156, 0.9373], ["O", 0.449, 0.9292, 0.9106], ["O", 0.8893, 0.0098, 0.6914], ["O", 0.6737, 0.5282, 0.7288], ["O", 0.0147, 0.8786, 0.7356], ["Y", 0.6191, 0.8277, 0.7663], ["O", 0.7084, 0.1217, 0.9042], ["O", 0.4953, 0.4968, 0.9629], ["Hf", 0.1177, 0.7965, 0.7134], ["O", 0.9759, 0.0266, 0.8999], ["O", 0.6234, 0.7634, 0.7245], ["O", 0.5462, 0.9981, 0.8467], ["Hf", 0.856, 0.8682, 0.823], ["O", 0.6534, 0.6669, 0.6793], ["O", 0.1711, 0.4525, 0.745], ["O", 0.5158, 0.2141, 0.9114], ["O", 0.144, 0.3356, 0.6315], ["Y", 0.9767, 0.1398, 0.652], ["Hf", 0.5503, 0.4011, 0.7607], ["Hf", 0.5206, 0.689, 0.6498], ["O", 0.2198, 0.8875, 0.6285], ["O", 0.6616, 0.3427, 0.9607], ["Hf", 0.8274, 0.8332, 0.7104], ["O", 0.3621, 0.1062, 0.8614], ["O", 0.9385, 0.7521, 0.6893], ["O", 0.5273, 0.4335, 0.8541], ["Hf", 0.3597, 0.9434, 0.6622], ["O", 0.1692, 0.3613, 0.9617], ["O", 0.0839, 0.4328, 0.8523], ["Y", 0.7304, 0.5505, 0.878], ["O", 0.3443, 0.6677, 0.6308], ["O", 0.1762, 0.947, 0.9081], ["O", 0.5473, 0.9864, 0.677], ["O", 0.2306, 0.2454, 0.8507], ["O", 0.2743, 0.9536, 0.8136], ["O", 0.2693, 0.9921, 0.7005], ["Hf", 0.4971, 0.5657, 0.7102], ["Hf", 0.1132, 0.5835, 0.7578], ["O", 0.0238, 0.3559, 0.9139], ["Y", 0.0537, 0.1857, 0.9341], ["Hf", 0.7135, 0.2296, 0.7819], ["Hf", 0.351, 0.183, 0.821], ["O", 0.8123, 0.1671, 0.6316], ["O", 0.6014, 0.0098, 0.7795], ["Hf", 0.0869, 0.7783, 0.8258], ["O", 0.8061, 0.6345, 0.6291], ["O", 0.9808, 0.8298, 0.7963], ["Hf", 0.7775, 0.4135, 0.7237], ["O", 0.4488, 0.5242, 0.7535], ["O", 0.0061, 0.0028, 0.9606], ["Y", 0.9405, 0.1898, 0.7215], ["O", 0.8376, 0.9539, 0.7475], ["O", 0.3489, 0.1769, 0.9617], ["O", 0.6323, 0.8189, 0.9612], ["O", 0.0085, 0.9772, 0.6318], ["Hf", 0.7902, 0.8798, 0.885], ["O", 0.5358, 0.4906, 0.909], ["O", 0.8335, 0.741, 0.9011], ["Hf", 0.5375, 0.5747, 0.8258], ["Hf", 0.6539, 0.1691, 0.6542], ["Y", 0.9999, 0.2252, 0.8287], ["Hf", 0.2341, 0.5838, 0.825], ["Hf", 0.1613, 0.5245, 0.9369], ["O", 0.4533, 0.3979, 0.7997], ["Hf", 0.4137, 0.199, 0.7071], ["O", 0.3583, 0.2636, 0.7442], ["O", 0.1867, 0.7469, 0.6773], ["O", 0.9148, 0.0342, 0.7988], ["Y", 0.1602, 0.5114, 0.6598], ["O", 0.1203, 0.642, 0.9108], ["O", 0.3821, 0.561, 0.8483], ["Hf", 0.1671, 0.0645, 0.879], ["O", 0.5113, 0.0031, 0.9638], ["O", 0.5017, 0.0254, 0.6276], ["O", 0.4123, 0.746, 0.8039], ["O", 0.8451, 0.0048, 0.8505], ["Hf", 0.455, 0.9496, 0.8108], ["O", 0.7058, 0.7189, 0.8523], ["O", 0.8311, 0.4397, 0.8929], ["O", 0.1974, 0.7107, 0.8506], ["Hf", 0.5249, 0.0774, 0.8829], ["O", 0.5179, 0.1763, 0.8027], ["O", 0.2347, 0.765, 0.7428], ["Y", 0.3284, 0.9838, 0.9401]]}, "structure_after_r2scan": {"lattice_angstrom": [[9.567, 5.524, 0.0], [-9.567, 5.524, 0.0], [0.0, 0.0, 47.455]], "sites_fractional": [["Ga", 0.0024, 0.5081, 0.5935], ["Ga", 0.1799, 0.8411, 0.5907], ["Ga", 0.0028, 0.9937, 0.5931], ["Ga", 0.1655, 0.3371, 0.5929], ["Ga", 0.3345, 0.6688, 0.5917], ["Ga", 0.3346, 0.1709, 0.5843], ["Ga", 0.5002, 0.509, 0.5929], ["Ga", 0.6711, 0.8391, 0.5916], ["Ga", 0.5032, 0.0039, 0.5915], ["Ga", 0.6675, 0.3363, 0.589], ["Ga", 0.8275, 0.6634, 0.5901], ["Ga", 0.8337, 0.1715, 0.5912], ["N", 0.1709, 0.6711, 0.5776], ["N", 0.3402, 0.0074, 0.5763], ["N", 0.1655, 0.1678, 0.5783], ["N", 0.3321, 0.5005, 0.5781], ["N", 0.5012, 0.8373, 0.578], ["N", 0.5007, 0.3406, 0.5778], ["N", 0.6662, 0.6706, 0.577], ["N", 0.8405, 0.0061, 0.5786], ["N", 0.6676, 0.1691, 0.5771], ["N", 0.8344, 0.5003, 0.5771], ["N", 0.0038, 0.8298, 0.5783], ["N", 0.9997, 0.3391, 0.5785], ["Ga", 0.167, 0.6664, 0.5369], ["Ga", 0.3342, 0.9992, 0.5354], ["Ga", 0.1641, 0.167, 0.5365], ["Ga", 0.3331, 0.5001, 0.5372], ["Ga", 0.5, 0.8334, 0.537], ["Ga", 0.5016, 0.3365, 0.5359], ["Ga", 0.6664, 0.6673, 0.5365], ["Ga", 0.8342, 0.0008, 0.5373], ["Ga", 0.667, 0.1664, 0.5363], ["Ga", 0.835, 0.5006, 0.5365], ["Ga", 0.0004, 0.8327, 0.537], ["Ga", 0.9998, 0.3348, 0.5374], ["N", 0.0, 0.5, 0.523], ["N", 0.1667, 0.8333, 0.523], ["N", 0.0, 0.0, 0.523], ["N", 0.1667, 0.3333, 0.523], ["N", 0.3333, 0.6667, 0.523], ["N", 0.3333, 0.1667, 0.523], ["N", 0.5, 0.5, 0.523], ["N", 0.6667, 0.8333, 0.523], ["N", 0.5, 0.0, 0.523], ["N", 0.6667, 0.3333, 0.523], ["N", 0.8333, 0.6667, 0.523], ["N", 0.8333, 0.1667, 0.523], ["Ga", 0.0, 0.5, 0.4818], ["Ga", 0.1667, 0.8333, 0.4818], ["Ga", 0.0, 0.0, 0.4818], ["Ga", 0.1667, 0.3333, 0.4818], ["Ga", 0.3333, 0.6667, 0.4818], ["Ga", 0.3333, 0.1667, 0.4818], ["Ga", 0.5, 0.5, 0.4818], ["Ga", 0.6667, 0.8333, 0.4818], ["Ga", 0.5, 0.0, 0.4818], ["Ga", 0.6667, 0.3333, 0.4818], ["Ga", 0.8333, 0.6667, 0.4818], ["Ga", 0.8333, 0.1667, 0.4818], ["N", 0.1667, 0.6667, 0.4683], ["N", 0.3333, 1.0, 0.4683], ["N", 0.1667, 0.1667, 0.4683], ["N", 0.3333, 0.5, 0.4683], ["N", 0.5, 0.8333, 0.4683], ["N", 0.5, 0.3333, 0.4683], ["N", 0.6667, 0.6667, 0.4683], ["N", 0.8333, 1.0, 0.4683], ["N", 0.6667, 0.1667, 0.4683], ["N", 0.8333, 0.5, 0.4683], ["N", 0.0, 0.8333, 0.4683], ["N", 1.0, 0.3333, 0.4683], ["Ga", 0.1667, 0.6667, 0.4271], ["Ga", 0.3333, 1.0, 0.4271], ["Ga", 0.1667, 0.1667, 0.4271], ["Ga", 0.3333, 0.5, 0.4271], ["Ga", 0.5, 0.8333, 0.4271], ["Ga", 0.5, 0.3333, 0.4271], ["Ga", 0.6667, 0.6667, 0.4271], ["Ga", 0.8333, 1.0, 0.4271], ["Ga", 0.6667, 0.1667, 0.4271], ["Ga", 0.8333, 0.5, 0.4271], ["Ga", 0.0, 0.8333, 0.4271], ["Ga", 1.0, 0.3333, 0.4271], ["N", 0.0, 0.5, 0.4136], ["N", 0.1667, 0.8333, 0.4136], ["N", 0.0, 0.0, 0.4136], ["N", 0.1667, 0.3333, 0.4136], ["N", 0.3333, 0.6667, 0.4136], ["N", 0.3333, 0.1667, 0.4136], ["N", 0.5, 0.5, 0.4136], ["N", 0.6667, 0.8333, 0.4136], ["N", 0.5, 0.0, 0.4136], ["N", 0.6667, 0.3333, 0.4136], ["N", 0.8333, 0.6667, 0.4136], ["N", 0.8333, 0.1667, 0.4136], ["Ga", 0.0, 0.5, 0.3723], ["Ga", 0.1667, 0.8333, 0.3723], ["Ga", 0.0, 0.0, 0.3723], ["Ga", 0.1667, 0.3333, 0.3723], ["Ga", 0.3333, 0.6667, 0.3723], ["Ga", 0.3333, 0.1667, 0.3723], ["Ga", 0.5, 0.5, 0.3723], ["Ga", 0.6667, 0.8333, 0.3723], ["Ga", 0.5, 0.0, 0.3723], ["Ga", 0.6667, 0.3333, 0.3723], ["Ga", 0.8333, 0.6667, 0.3723], ["Ga", 0.8333, 0.1667, 0.3723], ["N", 0.1667, 0.6667, 0.3588], ["N", 0.3333, 1.0, 0.3588], ["N", 0.1667, 0.1667, 0.3588], ["N", 0.3333, 0.5, 0.3588], ["N", 0.5, 0.8333, 0.3588], ["N", 0.5, 0.3333, 0.3588], ["N", 0.6667, 0.6667, 0.3588], ["N", 0.8333, 1.0, 0.3588], ["N", 0.6667, 0.1667, 0.3588], ["N", 0.8333, 0.5, 0.3588], ["N", 0.0, 0.8333, 0.3588], ["N", 1.0, 0.3333, 0.3588], ["H", 0.3333, 1.0, 0.3373], ["H", 0.1667, 0.1667, 0.3373], ["H", 0.3333, 0.5, 0.3373], ["H", 0.5, 0.8333, 0.3373], ["H", 0.6667, 0.6667, 0.3373], ["H", 0.6667, 0.1667, 0.3373], ["H", 0.8333, 0.5, 0.3373], ["H", 0.0, 0.8333, 0.3373], ["H", 1.0, 0.3333, 0.3373], ["Ga", 0.9971, 0.4964, 0.9996], ["Ga", 0.1621, 0.828, 0.0009], ["Ga", 0.9998, 0.9971, 0.9994], ["Ga", 0.1673, 0.3362, 0.9998], ["Ga", 0.3362, 0.6662, 0.9992], ["Ga", 0.3318, 0.1663, 0.0012], ["Ga", 0.4995, 0.4999, 0.0023], ["Ga", 0.6638, 0.8288, 0.0], ["Ga", 0.5014, 0.9997, 0.0025], ["Ga", 0.6682, 0.3352, 0.0003], ["Ga", 0.8304, 0.664, 0.999], ["Ga", 0.8312, 0.1609, 0.9981], ["N", 0.1673, 0.6622, 0.0129], ["N", 0.332, 0.9987, 0.0136], ["N", 0.1658, 0.1675, 0.0132], ["N", 0.3331, 0.5004, 0.0141], ["N", 0.4986, 0.8313, 0.0141], ["N", 0.5005, 0.3324, 0.0139], ["N", 0.6655, 0.6658, 0.0142], ["N", 0.8312, 0.9966, 0.0126], ["N", 0.6697, 0.1685, 0.0132], ["N", 0.8336, 0.4992, 0.0136], ["N", 0.9979, 0.8315, 0.014], ["N", 0.9956, 0.3277, 0.0129], ["Ga", 0.1669, 0.6657, 0.0543], ["Ga", 0.3328, 0.9997, 0.0549], ["Ga", 0.1661, 0.1669, 0.0544], ["Ga", 0.3329, 0.5002, 0.0549], ["Ga", 0.4996, 0.8322, 0.0549], ["Ga", 0.5004, 0.3333, 0.055], ["Ga", 0.6674, 0.6672, 0.0548], ["Ga", 0.8332, 0.9999, 0.0541], ["Ga", 0.6683, 0.1678, 0.0546], ["Ga", 0.8338, 0.5005, 0.0545], ["Ga", 0.9992, 0.8331, 0.0546], ["Ga", 0.9989, 0.3322, 0.0541], ["N", 0.0, 0.5, 0.0682], ["N", 0.1667, 0.8333, 0.0682], ["N", 0.0, 0.0, 0.0682], ["N", 0.1667, 0.3333, 0.0682], ["N", 0.3333, 0.6667, 0.0682], ["N", 0.3333, 0.1667, 0.0682], ["N", 0.5, 0.5, 0.0682], ["N", 0.6667, 0.8333, 0.0682], ["N", 0.5, 0.0, 0.0682], ["N", 0.6667, 0.3333, 0.0682], ["N", 0.8333, 0.6667, 0.0682], ["N", 0.8333, 0.1667, 0.0682], ["Ga", 0.0, 0.5, 0.1095], ["Ga", 0.1667, 0.8333, 0.1095], ["Ga", 0.0, 0.0, 0.1095], ["Ga", 0.1667, 0.3333, 0.1095], ["Ga", 0.3333, 0.6667, 0.1095], ["Ga", 0.3333, 0.1667, 0.1095], ["Ga", 0.5, 0.5, 0.1095], ["Ga", 0.6667, 0.8333, 0.1095], ["Ga", 0.5, 0.0, 0.1095], ["Ga", 0.6667, 0.3333, 0.1095], ["Ga", 0.8333, 0.6667, 0.1095], ["Ga", 0.8333, 0.1667, 0.1095], ["N", 0.1667, 0.6667, 0.1229], ["N", 0.3333, 1.0, 0.1229], ["N", 0.1667, 0.1667, 0.1229], ["N", 0.3333, 0.5, 0.1229], ["N", 0.5, 0.8333, 0.1229], ["N", 0.5, 0.3333, 0.1229], ["N", 0.6667, 0.6667, 0.1229], ["N", 0.8333, 1.0, 0.1229], ["N", 0.6667, 0.1667, 0.1229], ["N", 0.8333, 0.5, 0.1229], ["N", 0.0, 0.8333, 0.1229], ["N", 1.0, 0.3333, 0.1229], ["Ga", 0.1667, 0.6667, 0.1642], ["Ga", 0.3333, 1.0, 0.1642], ["Ga", 0.1667, 0.1667, 0.1642], ["Ga", 0.3333, 0.5, 0.1642], ["Ga", 0.5, 0.8333, 0.1642], ["Ga", 0.5, 0.3333, 0.1642], ["Ga", 0.6667, 0.6667, 0.1642], ["Ga", 0.8333, 1.0, 0.1642], ["Ga", 0.6667, 0.1667, 0.1642], ["Ga", 0.8333, 0.5, 0.1642], ["Ga", 0.0, 0.8333, 0.1642], ["Ga", 1.0, 0.3333, 0.1642], ["N", 0.0, 0.5, 0.1777], ["N", 0.1667, 0.8333, 0.1777], ["N", 0.0, 0.0, 0.1777], ["N", 0.1667, 0.3333, 0.1777], ["N", 0.3333, 0.6667, 0.1777], ["N", 0.3333, 0.1667, 0.1777], ["N", 0.5, 0.5, 0.1777], ["N", 0.6667, 0.8333, 0.1777], ["N", 0.5, 0.0, 0.1777], ["N", 0.6667, 0.3333, 0.1777], ["N", 0.8333, 0.6667, 0.1777], ["N", 0.8333, 0.1667, 0.1777], ["Ga", 0.0, 0.5, 0.2189], ["Ga", 0.1667, 0.8333, 0.2189], ["Ga", 0.0, 0.0, 0.2189], ["Ga", 0.1667, 0.3333, 0.2189], ["Ga", 0.3333, 0.6667, 0.2189], ["Ga", 0.3333, 0.1667, 0.2189], ["Ga", 0.5, 0.5, 0.2189], ["Ga", 0.6667, 0.8333, 0.2189], ["Ga", 0.5, 0.0, 0.2189], ["Ga", 0.6667, 0.3333, 0.2189], ["Ga", 0.8333, 0.6667, 0.2189], ["Ga", 0.8333, 0.1667, 0.2189], ["N", 0.1667, 0.6667, 0.2324], ["N", 0.3333, 1.0, 0.2324], ["N", 0.1667, 0.1667, 0.2324], ["N", 0.3333, 0.5, 0.2324], ["N", 0.5, 0.8333, 0.2324], ["N", 0.5, 0.3333, 0.2324], ["N", 0.6667, 0.6667, 0.2324], ["N", 0.8333, 1.0, 0.2324], ["N", 0.6667, 0.1667, 0.2324], ["N", 0.8333, 0.5, 0.2324], ["N", 0.0, 0.8333, 0.2324], ["N", 1.0, 0.3333, 0.2324], ["H", 0.3333, 1.0, 0.2539], ["H", 0.1667, 0.1667, 0.2539], ["H", 0.3333, 0.5, 0.2539], ["H", 0.5, 0.8333, 0.2539], ["H", 0.6667, 0.6667, 0.2539], ["H", 0.6667, 0.1667, 0.2539], ["H", 0.8333, 0.5, 0.2539], ["H", 0.0, 0.8333, 0.2539], ["H", 1.0, 0.3333, 0.2539], ["Hf", 0.5008, 0.3323, 0.9404], ["Hf", 0.0135, 0.9851, 0.7671], ["O", 0.746, 0.3647, 0.6817], ["O", 0.4544, 0.3581, 0.6925], ["O", 0.2488, 0.2377, 0.9063], ["O", 0.1721, 0.1431, 0.7957], ["O", 0.8592, 0.2535, 0.8061], ["O", 0.1043, 0.6226, 0.7981], ["O", 0.1587, 0.8265, 0.9626], ["O", 0.924, 0.6139, 0.85], ["Hf", 0.0232, 0.5325, 0.8753], ["Hf", 0.502, 0.6367, 0.9356], ["O", 0.039, 0.905, 0.8487], ["O", 0.9936, 0.4805, 0.9609], ["O", 0.6682, 0.8448, 0.6294], ["O", 0.1835, 0.407, 0.7996], ["O", 0.6237, 0.8164, 0.909], ["O", 0.3483, 0.6531, 0.9591], ["O", 0.6464, 0.3289, 0.628], ["Y", 0.0143, 0.7502, 0.647], ["O", 0.4976, 0.1193, 0.6789], ["Hf", 0.2417, 0.3275, 0.7664], ["O", 0.9684, 0.5633, 0.73], ["O", 0.1016, 0.1614, 0.7439], ["O", 0.6712, 0.7078, 0.7989], ["O", 0.7306, 0.4125, 0.7748], ["Y", 0.6538, 0.4965, 0.6568], ["O", 0.3633, 0.5673, 0.6844], ["O", 0.8235, 0.2685, 0.7428], ["Y", 0.8214, 0.3223, 0.9315], ["Hf", 0.6312, 0.9736, 0.9365], ["O", 0.5089, 0.5285, 0.6313], ["O", 0.0212, 0.5482, 0.6312], ["O", 0.5755, 0.2396, 0.7352], ["O", 0.8134, 0.1363, 0.9574], ["O", 0.8217, 0.6636, 0.9616], ["Hf", 0.357, 0.4047, 0.881], ["O", 0.3296, 0.5329, 0.9096], ["O", 0.0133, 0.2985, 0.6824], ["Y", 0.9813, 0.8155, 0.937], ["O", 0.4493, 0.9252, 0.9104], ["O", 0.8854, 0.9998, 0.6899], ["O", 0.665, 0.5116, 0.7287], ["O", 0.0009, 0.8559, 0.7358], ["Y", 0.648, 0.8448, 0.7684], ["O", 0.7066, 0.1205, 0.9046], ["O", 0.4962, 0.4948, 0.9629], ["Hf", 0.107, 0.7766, 0.7136], ["O", 0.9737, 0.0161, 0.9007], ["O", 0.6218, 0.7419, 0.7288], ["O", 0.5466, 0.9956, 0.8467], ["Hf", 0.851, 0.8504, 0.8229], ["O", 0.6484, 0.6709, 0.6805], ["O", 0.1398, 0.4122, 0.744], ["O", 0.5058, 0.2049, 0.9116], ["O", 0.1377, 0.3248, 0.6308], ["Y", 0.9685, 0.1279, 0.6513], ["Hf", 0.5463, 0.3852, 0.7618], ["Hf", 0.5144, 0.7138, 0.6534], ["O", 0.2229, 0.8772, 0.6288], ["O", 0.6617, 0.3397, 0.9605], ["Hf", 0.82, 0.8228, 0.7094], ["O", 0.3591, 0.0999, 0.8608], ["O", 0.9264, 0.7325, 0.6888], ["O", 0.5255, 0.4254, 0.8546], ["Hf", 0.3581, 0.9177, 0.6633], ["O", 0.1683, 0.3571, 0.9615], ["O", 0.0791, 0.4183, 0.8511], ["Y", 0.73, 0.543, 0.8777], ["O", 0.3388, 0.6617, 0.6304], ["O", 0.1766, 0.9414, 0.9078], ["O", 0.4949, 0.8648, 0.6728], ["O", 0.2268, 0.2364, 0.8507], ["O", 0.2697, 0.9464, 0.8128], ["O", 0.2557, 0.9743, 0.6996], ["Hf", 0.4918, 0.5505, 0.7106], ["Hf", 0.101, 0.5587, 0.7577], ["O", 0.0239, 0.3522, 0.9135], ["Y", 0.0535, 0.1813, 0.9337], ["Hf", 0.7146, 0.2243, 0.7809], ["Hf", 0.3407, 0.1672, 0.8206], ["O", 0.8115, 0.1714, 0.631], ["O", 0.5969, 0.0062, 0.7794], ["Hf", 0.0836, 0.7655, 0.8254], ["O", 0.8119, 0.6396, 0.6283], ["O", 0.9776, 0.8185, 0.7962], ["Hf", 0.7715, 0.4052, 0.7226], ["O", 0.4267, 0.4874, 0.7512], ["O", 0.0072, 0.0016, 0.9608], ["Y", 0.9509, 0.1917, 0.7214], ["O", 0.8423, 0.9592, 0.7439], ["O", 0.3492, 0.1755, 0.9619], ["O", 0.6323, 0.8158, 0.9612], ["O", 0.0145, 0.9762, 0.631], ["Hf", 0.79, 0.8714, 0.8845], ["O", 0.535, 0.4866, 0.9092], ["O", 0.8329, 0.7337, 0.901], ["Hf", 0.5309, 0.5603, 0.8257], ["Hf", 0.6647, 0.1967, 0.6517], ["Y", 0.01, 0.2148, 0.8262], ["Hf", 0.2323, 0.5763, 0.8246], ["Hf", 0.1624, 0.5219, 0.9363], ["O", 0.4426, 0.3826, 0.8003], ["Hf", 0.4069, 0.1773, 0.7102], ["O", 0.3552, 0.2272, 0.7492], ["O", 0.1747, 0.7275, 0.6774], ["O", 0.8767, 0.9954, 0.7954], ["Y", 0.1565, 0.4982, 0.6593], ["O", 0.1186, 0.6336, 0.9095], ["O", 0.3758, 0.5476, 0.8483], ["Hf", 0.1627, 0.0559, 0.8788], ["O", 0.5112, 0.0002, 0.9637], ["O", 0.5054, 0.034, 0.6297], ["O", 0.4105, 0.7427, 0.806], ["O", 0.8556, 0.9978, 0.8497], ["Hf", 0.4542, 0.9459, 0.8108], ["O", 0.7013, 0.7104, 0.8525], ["O", 0.8275, 0.4303, 0.8929], ["O", 0.1915, 0.6985, 0.8505], ["Hf", 0.5245, 0.0738, 0.883], ["O", 0.5143, 0.1713, 0.803], ["O", 0.2243, 0.7383, 0.7419], ["Y", 0.3299, 0.9837, 0.9397]]}, "definitions": "The barrier for holes is the channel's valence edge less the insulator's, and that for electrons is the insulator's conduction edge less the channel's. By our own rule, the glass's valence edge passes over one filled level for every 20 anions, which in oxides usually puts it 0.2 to 0.7 eV under the highest, and with nitrogen can put it further. Its conduction edge passes over up to as many empty levels that are spread over fewer than ten atoms.", "run_times": ["r²SCAN and HSE06 on the channel's crystal (4 atoms): 11 s on 16 vCPUs (Intel Xeon).", "melt, quench and vibrations of the glass with PET-MAD, 6 runs (97 atoms): 1,533 to 2,542 s each on 4 vCPUs (AMD EPYC).", "r²SCAN relaxation of the glass in the DFT code, 6 runs (97 atoms): 140 to 791 s each on 16 vCPUs (AMD EPYC, Intel Xeon).", "levels of the glass in the DFT code, once with HSE06 and twice with dielectric-dependent PBE0, 6 runs (97 atoms): 467 to 721 s each on 16 vCPUs (AMD EPYC, Intel Xeon).", "melt and quench of the insulator on the channel with PET-MAD, 10 runs (291 atoms): 1,187 to 2,361 s each on 16 vCPUs (AMD EPYC, Intel Xeon).", "r²SCAN relaxation of the stack in the DFT code, 10 runs (381 atoms): 486 to 1,016 s each on 16 vCPUs (AMD EPYC, Intel Xeon)."]}